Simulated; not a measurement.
{"formula": "Rh2UO6", "space_group": "P4_2/mnm", "property": "Seebeck coefficient against doping and temperature", "of": {"carriers": "holes"}, "method": {"name": "Boltzmann equation at a constant relaxation time, on r²SCAN's bands with spin–orbit coupling", "program": "The DFT code and BoltzTraP2 26.3.1", "known_error": "In our tests on 18 doped crystals with gaps under 1 eV in r²SCAN, it missed 76 measured coefficients by 24 μV/K in the median, and nine in ten by under 100. Our checks add no k-points between the lines that a note describes, so a value can occasionally be off by several times what they show, above all where many bands cross near an edge, as in a supercell."}, "notes": ["The undoped values hang on the gap, and the coefficient above all on the assumption that electrons and holes have the same relaxation time. At 300 K they hold only for a perfect crystal, since a real one's defects can outnumber so few carriers.", "Each mass is that of one parabolic band with as many holes and the same conductivity or Seebeck coefficient. Those are of the holes alone, and count the undoped crystal's own among them.", "The values without an axis are for grains of all orientations side by side.", "While one sign of carrier conducts, the coefficient depends on how the relaxation time changes with energy, and not on its length. The second set of values has scattering in proportion to the density of states, which in doped crystals missed measurements by more, nearly always falling short, and sometimes had the wrong sign.", "Doping only moves the Fermi level in the static crystal's bands, which is crude at 10²¹ per cm³. Phonon drag and polarons are left out, and whether the crystal can be so doped or so heated isn't calculated.", "The remaining notes are on the crystal's structure and ground state.", "Where empty 5f levels set the gap, that in r²SCAN can be far narrower than a hybrid functional's, and we haven't tested it against measurement.", "With spin–orbit coupling a gap in r²SCAN is usually too narrow, so it needn't be nearer the real one than the gap without."], "caution": "Some of these results are doubtful; see the notes after them.", "values": {"net_doping_per_cm3": [1e+18, 1e+19, 1e+20, 1e+21], "seebeck_coefficient_microvolt_per_K": {"300 K": [693, 496, 301, 132], "600 K": [456, 463, 378, 191], "900 K": [337, 337, 332, 220]}, "seebeck_coefficient_with_scattering_by_density_of_states_microvolt_per_K": {"300 K": [629, 431, 236, 76], "600 K": [464, 448, 330, 150], "900 K": [341, 340, 320, 196]}, "seebeck_coefficient_by_axis_microvolt_per_K": {"a": {"300 K": [689, 492, 298, 133], "600 K": [424, 444, 385, 201], "900 K": [324, 325, 329, 231]}, "c": {"300 K": [700, 502, 307, 131], "600 K": [512, 493, 369, 174], "900 K": [362, 360, 336, 199]}}, "conductivity_over_relaxation_time_1e18_per_ohm_m_s": {"300 K": [0.013, 0.13, 1.3, 11], "600 K": [0.19, 0.24, 1.0, 9.0], "900 K": [1.2, 1.3, 1.7, 7.5]}, "conductivity_over_relaxation_time_by_axis_1e18_per_ohm_m_s": {"a": {"300 K": [0.012, 0.12, 1.2, 9.9], "600 K": [0.18, 0.22, 0.93, 8.3], "900 K": [1.2, 1.2, 1.6, 7.3]}, "c": {"300 K": [0.016, 0.16, 1.6, 14], "600 K": [0.21, 0.27, 1.2, 10], "900 K": [1.3, 1.3, 1.7, 8.0]}}, "undoped_seebeck_coefficient_microvolt_per_K": {"300 K": 752, "600 K": 454, "900 K": 337}, "undoped_seebeck_coefficient_with_scattering_by_density_of_states_microvolt_per_K": {"300 K": 860, "600 K": 465, "900 K": 342}, "undoped_seebeck_coefficient_by_axis_microvolt_per_K": {"a": {"300 K": 647, "600 K": 420, "900 K": 324}, "c": {"300 K": 938, "600 K": 514, "900 K": 363}}, "undoped_conductivity_over_relaxation_time_1e18_per_ohm_m_s": {"300 K": 0.00071, "600 K": 0.19, "900 K": 1.2}, "undoped_conductivity_over_relaxation_time_by_axis_1e18_per_ohm_m_s": {"a": {"300 K": 0.00068, "600 K": 0.18, "900 K": 1.2}, "c": {"300 K": 0.00077, "600 K": 0.21, "900 K": 1.3}}, "undoped_carriers_of_each_sign_per_cm3": {"300 K": 4.7e+16, "600 K": 1.7e+19, "900 K": 1.5e+20}, "fermi_level_below_the_valence_band_top_eV": {"300 K": [-0.15, -0.09, -0.02, 0.06], "600 K": [-0.21, -0.19, -0.11, 0.02], "900 K": [-0.19, -0.19, -0.17, -0.03]}, "conductivity_mass_in_electron_masses": {"300 K": [2.1, 2.1, 2.1, 2.5], "600 K": [2.8, 2.8, 2.9, 3.1], "900 K": [3.6, 3.6, 3.6, 3.8]}, "seebeck_mass_in_electron_masses": {"300 K": [4.7, 4.7, 4.8, 5.1], "600 K": [4.6, 4.6, 4.6, 4.4], "900 K": [4.0, 4.0, 4.0, 3.9]}, "highest_power_factor_over_relaxation_time_1e10_W_per_m_K2_s": {"300 K": 20, "600 K": 33, "900 K": 36}, "doping_at_that_power_factor_per_cm3": {"300 K": 8e+20, "600 K": 1e+21, "900 K": 1e+21}, "seebeck_coefficient_at_that_power_factor_microvolt_per_K": {"300 K": 147, "600 K": 191, "900 K": 220}, "gap_of_these_bands_eV": 0.51}, "structure": {"cell": {"a": 4.765, "c": 9.367}, "sites": [["Rh", "4e", 0, 0, 0.3304], ["U", "2a", 0, 0, 0], ["O", "4f", 0.3131, 0.3131, 0], ["O", "8j", 0.2985, 0.2985, 0.3322]], "relaxed_in": "r²SCAN", "starting_structure": "a calculated one from the Materials Project"}, "ground_state": {"method": "r²SCAN", "program": "dft", "energy_above_hull_meV_per_atom": 0, "magnetic_order": "none"}, "notes_on_the_results": {"notes": ["Those differ slightly, which adds to the error of any difference between the runs, and can by itself fail a check.", "The undoped crystal's own electrons and holes change the coefficient by 10 μV/K or more up to 10¹⁹ per cm³ at 600 K and up to 10²⁰ at 900 K, and the second set's often at heavier doping and lower temperature too. Those values hang on the gap, and on giving electrons and holes the same relaxation time. r²SCAN usually makes a gap too narrow. HSE06 gives these bands a gap of 1.96 eV.", "The bands have a gap of 0.51 eV, against a gap of 0.65 eV without spin–orbit coupling. r²SCAN puts empty f bands too low and filled ones too high, so these results would be unreliable if the narrow f bands of U lay near a band edge, which this calculation doesn't tell.", "Within 0.3 eV of their top, the valence bands have maxima at a point near k = (0.42, 0, 0) (4 valleys). Here k is in the reciprocal axes of the conventional cell. Valleys with a barrier of under 15 meV between them count as one. Where two bands cross, the interpolation can make the crossing look like a valley.", "The sums count the calculated bands' states within 1.2 eV of the band edges, with BoltzTraP2's limit on the Fermi function's argument (fd._FD_XMAX) set to 60. For the second set, our script finds the mean squared velocity at each energy in bins of 0.005 meV, on up to eight randomly shifted k-meshes.", "BoltzTraP2 interpolated the bands from 337 k-points that symmetry leaves distinct, and misses further points near the edges by about 1 meV. The crystal's lattice planes lie up to 9.4 Å apart, so each k-point near a band edge was put on a line of 12 across the zone, at right angles to those planes. As a check, the sums were repeated with lines of half as many, and with a Fourier series that is smoother from one line to the next, each time with other random shifts. That changes the given tables of Seebeck coefficients and conductivities by 2% or less, with a coefficient's size taken as at least 86 μV/K and at most 500.", "The highest power factor is sought among the dopings of 10¹⁷ to 10²¹ per cm³ that give the coefficient the carriers' own sign, and leave the Fermi level within 0.5 eV of the gap. At 600 and 900 K it is still rising at one of those limits."]}, "run_times": {"this_property": ["r²SCAN+SOC single point with band energies, 3 runs (18 atoms, 100 k-points): from 12 s (bands at 30 k-points) to 40 s (bands at 113 k-points) on 16 vCPUs (AMD EPYC), summing to 69 s.", "r²SCAN+SOC single point with band energies (18 atoms, 100 k-points, bands at 217 k-points): 3.9 min on 16 vCPUs (Intel Xeon).", "BoltzTraP2, band interpolation and Boltzmann transport, 3 runs (18 atoms, 17 bands): from 10 s to 10 s (both of those: 337 irreducible k-points) on 4 vCPUs (AMD EPYC), summing to 30 s.", "BoltzTraP2, band interpolation and search for valleys (18 atoms, 17 bands, 126 irreducible k-points): 2 s on 4 vCPUs (Intel Xeon).", "Together these used 83 vCPU-minutes."]}}